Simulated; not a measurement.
{"formula": "ScHf2Ni4Ge4", "space_group": "Immm", "property": "plasma frequency and Fermi velocity", "method": {"name": "r²SCAN", "program": "The DFT code and BoltzTraP2 26.3.1", "known_error": "In our tests on 28 metals, its plasma frequencies missed the measured ones by 13% in the median and were mostly too high, most of all in the magnets Fe and FeSn, at 1.7 and 2.6 times the measured."}, "notes": ["BoltzTraP2 interpolated the bands from 520 irreducible k-points. The sums over the Fermi surface are at 300 K, without spin–orbit coupling. The plasma frequency is Drude's, unscreened. All electrons are taken to have one mean free path λ, which isn't calculated. Correlations that make electrons heavier are left out."], "values": {"plasma_frequency_eV": 2.41, "rms_fermi_velocity_1e5_m_per_s": 2.45, "resistivity_times_mean_free_path_1e-16_ohm_m2": 25.0, "lowest_plasma_frequency_eV": 1.84, "highest_plasma_frequency_eV": 2.65, "resistivity_times_mean_free_path_along_best_axis_1e-16_ohm_m2": 20.3, "resistivity_times_mean_free_path_along_worst_axis_1e-16_ohm_m2": 30.2}, "structure": {"cell": {"a": 3.889, "b": 6.511, "c": 12.847}, "sites": [["Sc", "2a", 0, 0, 0], ["Hf", "4j", 0.5, 0, 0.372], ["Ni", "8l", 0, 0.2991, 0.3217], ["Ge", "4h", 0, 0.1986, 0.5], ["Ge", "4i", 0, 0, 0.2134]], "relaxed_in": "r²SCAN", "starting_structure": "a calculated one from the Open Quantum Materials Database"}, "ground_state": {"method": "r²SCAN", "program": "dft", "energy_above_hull_meV_per_atom": 0, "magnetic_order": "none"}, "notes_on_the_results": {"notes": ["The plasma frequency is 2.65 eV along b, 2.64 along a and 1.84 along c, with a root mean square of 2.41. On their own k-mesh, these sums have 0.55 states per eV and atom at the Fermi level.", "The resistivity times λ is 20.3 × 10⁻¹⁶ Ω m² along b, 26.7 along a and 30.2 along c, with a harmonic mean of 25.0."]}, "run_times": {"this_property": ["r²SCAN single point with band energies, 5 runs (11 atoms, 288 k-points): from 10 s (bands at 77 k-points) to 23 s (bands at 520 k-points) on 16 vCPUs (AMD EPYC), summing to 90 s.", "BoltzTraP2, band interpolation and Boltzmann transport, 3 runs (11 atoms, 6 bands): from 4 s (77 irreducible k-points) to 6 s (520 irreducible k-points) on 4 vCPUs (AMD EPYC), summing to 15 s.", "Together these used 25 vCPU-minutes."]}}